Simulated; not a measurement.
{"formula": "Y2Ti2O7", "space_group": "Fd-3m", "property": "relaxed structure and ground state", "method": {"name": "PBEsol", "program": "dft", "in_general": "The crystal is relaxed with density functional theory in a plane-wave PAW code, using PBEsol, a GGA functional, with spin. DFT starts from a learned potential's guess (PET-MAD or PET-OMat) where that lies near the starting structure, and from the starting structure too where the guess goes far. A few collinear magnetic orders are tried wherever a moment survives, and the relaxation keeps the starting symmetry unless such an order lowers it. All this is at 0 K, for perfectly ordered crystals, without zero-point energy, spin–orbit coupling, a Hubbard U or long-range dispersion forces."}, "structure": {"origin_choice": 2, "cell": {"a": 10.047}, "sites": [["Y", "16c", 0, 0, 0], ["Ti", "16d", 0.5, 0.5, 0.5], ["O", "8a", 0.125, 0.125, 0.125], ["O", "48f", 0.4196, 0.125, 0.125]], "relaxed_in": "PBEsol", "starting_structure": "a measured one from the Crystallography Open Database", "before_relaxation": {"space_group": "Fd-3m", "origin_choice": 2, "cell": {"a": 10.099}, "sites": [["Y", "16c", 0, 0, 0], ["Ti", "16d", 0.5, 0.5, 0.5], ["O", "8a", 0.125, 0.125, 0.125], ["O", "48f", 0.4247, 0.125, 0.125]]}}, "values": {"volume_Å3_per_atom": 11.53, "density_g_per_cm3": 5.05, "formation_energy_eV_per_atom": -3.427, "band_gap_eV": 2.86, "least_direct_gap_eV": 2.86, "magnetic_order": "none"}, "measured": ["Measured at 293 K: a = 10.099 Å (Chtoun et al., European Journal of Solid State and Inorganic Chemistry 34, 553, 1997; COD 4030878). The relaxed volume is 1.5% smaller. In the measured cell, the relaxed fractional coordinates put every atom within 0.06 Å of its measured place."], "notes_on_the_results": {"notes": ["Relaxed Y₂Ti₂O₇: space group Fd-3m, 22 atoms in the primitive cell, 11.53 Å³ per atom, 5.05 g/cm³", "Neighbours: Y has 8 O (2 at 2.18 and 6 at 2.46 Å, the nearest two 180° apart). Ti has 6 O at 1.95 Å [TiO₆ octahedron, angles 83 to 97°]. O1 has 4 Y at 2.18 Å. O2 has 2 Ti at 1.95 Å (131° apart) and 2 Y at 2.46 Å. The shortest Y–Y distance is 3.55 Å, Y–Ti 3.55 Å and Ti–Ti 3.55 Å.", "Formation energy: −3.427 eV per atom, from hcp Y (space group P6_3/mmc), ω-Ti (space group P6/mmm; PBEsol puts this form 14 meV per atom lower than hcp Ti) and O₂ molecules.", "Magnetism: no moments survive from a start with parallel spins.", "Band gap (PBEsol): 2.86 eV, direct, at Γ. The valence bands are as high at X, to within 0.01 eV."]}, "run_times": {"this_calculation": ["PBEsol single point, 2 runs (22 atoms): 6 s (6×6×6 k-mesh) and 11 s (4×4×4 k-mesh, spin-polarised) on 4 vCPUs (AMD EPYC).", "PBEsol relaxation (22 atoms, 4×4×4 k-mesh, 5 steps): 21 s on 4 vCPUs (AMD EPYC).", "PBEsol single point with band energies, 2 runs (22 atoms, 4×4×4 k-mesh): 6 s (bands at 5 k-points) and 13 s (bands at 20 k-points) on 4 vCPUs (Intel Xeon).", "Together these used 3.8 vCPU-minutes."]}}